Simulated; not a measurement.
{"formula": "Mn(PF6)2", "space_group": "P-1", "property": "infrared spectrum", "method": {"name": "r²SCAN+U+rVV10 (U = 1.7 eV on Mn), from the harmonic vibrations at Γ and the Born charges, with those charges from Berry phases, and with the electronic permittivity in HSE06", "program": "dft", "known_error": "In our tests of r²SCAN on 200 measured infrared and Raman lines of 41 crystals, half of the frequencies were within 1.6% and nine in ten within 7%, soft ones worst, but no intensity was compared with a measurement; none of those tests was on a magnet."}, "notes": ["In our tests HSE06's electronic permittivity was 5% below the measured one in MnO, and 7 to 25% below PBEsol+U's in four oxides.", "By symmetry, the optical modes are 21Ag, seen in Raman spectra alone; and 21Au, seen in infrared spectra alone.", "Only a few kinds of bond are examined in naming a mode's motion, so it may also stretch others.", "The lines are at their harmonic, transverse frequencies. Stability away from Γ wasn't calculated. Intensities are areas, averaged over directions and for a mole of the formula as it's written. A relative one has the largest as 100, and is null where symmetry forbids the line. Only the main shares of the kinetic energy are given.", "The remaining notes are on the crystal's structure and ground state.", "In our tests on five chlorides and bromides, the gap in r²SCAN with a U was up to 1.5 eV too narrow. We have tested no fluoride, whose gap may be several eV too narrow.", "r²SCAN+U+rVV10 can choose the wrong magnetic order, or give one to a crystal that really has none."], "caution": "Some of these results are doubtful; see the notes after them.", "structure": {"cell": {"a": 4.787, "b": 5.199, "c": 8.165, "alpha": 74.35, "beta": 90.19, "gamma": 62.11}, "sites": [["Mn", "1a", 0, 0, 0], ["P", "2i", 0.2504, 0.5103, 0.7375], ["F", "2i", -0.0039, 0.7179, 0.574], ["F", "2i", 0.0045, 0.712, 0.8562], ["F", "2i", 0.0791, 0.2895, 0.788], ["F", "2i", 0.4157, 0.7145, 0.7163], ["F", "2i", 0.5057, 0.714, 0.3522], ["F", "2i", 0.5039, 0.7171, 0.0714]], "relaxed_in": "r²SCAN+U+rVV10 (U = 1.7 eV on Mn)", "starting_structure": "a guess, made by putting other elements into another crystal's structure, and relaxing or resizing it with learned potentials"}, "values": {"infrared_active_lines": 21, "strongest_line_cm-1": 858, "its_intensity_km_per_mol": 969, "total_intensity_km_per_mol": 5163, "highest_polar_longitudinal_frequency_cm-1": 977, "lines": [{"frequency_cm-1": 65, "symmetry": "Au", "relative_intensity": 0, "raman_active": false, "kinetic_energy": "F 83%, Mn 16%", "motion": "turns PF₆ groups"}, {"frequency_cm-1": 79, "symmetry": "Ag", "relative_intensity": null, "raman_active": true, "kinetic_energy": "F 84%, P 16%", "motion": "shifts PF₆ groups"}, {"frequency_cm-1": 82, "symmetry": "Au", "relative_intensity": 1, "raman_active": false, "kinetic_energy": "F 92%", "motion": "turns PF₆ groups"}, {"frequency_cm-1": 96, "symmetry": "Ag", "relative_intensity": null, "raman_active": true, "kinetic_energy": "F 86%", "motion": "shifts PF₆ groups"}, {"frequency_cm-1": 97, "symmetry": "Au", "relative_intensity": 0, "raman_active": false, "kinetic_energy": "F 90%", "motion": "turns PF₆ groups"}, {"frequency_cm-1": 110, "symmetry": "Ag", "relative_intensity": null, "raman_active": true, "kinetic_energy": "F 87%", "motion": "shifts PF₆ groups"}, {"frequency_cm-1": 132, "symmetry": "Ag", "relative_intensity": null, "raman_active": true, "kinetic_energy": "F 94%", "motion": "turns PF₆ groups"}, {"frequency_cm-1": 135, "symmetry": "Ag", "relative_intensity": null, "raman_active": true, "kinetic_energy": "F 95%", "motion": "turns PF₆ groups"}, {"frequency_cm-1": 178, "symmetry": "Ag", "relative_intensity": null, "raman_active": true, "kinetic_energy": "F 91%", "motion": "turns PF₆ groups"}, {"frequency_cm-1": 198, "symmetry": "Au", "relative_intensity": 18, "raman_active": false, "kinetic_energy": "Mn 67%, F 32%"}, {"frequency_cm-1": 203, "symmetry": "Au", "relative_intensity": 16, "raman_active": false, "kinetic_energy": "Mn 70%, F 29%"}, {"frequency_cm-1": 229, "symmetry": "Au", "relative_intensity": 9, "raman_active": false, "kinetic_energy": "Mn 60%, F 38%"}, {"frequency_cm-1": 304, "symmetry": "Au", "relative_intensity": 1, "raman_active": false, "kinetic_energy": "F 97%", "motion": "bends PF₆ groups"}, {"frequency_cm-1": 307, "symmetry": "Ag", "relative_intensity": null, "raman_active": true, "kinetic_energy": "F 100%", "motion": "bends PF₆ groups"}, {"frequency_cm-1": 310, "symmetry": "Au", "relative_intensity": 1, "raman_active": false, "kinetic_energy": "F 95%", "motion": "bends PF₆ groups"}, {"frequency_cm-1": 317, "symmetry": "Ag", "relative_intensity": null, "raman_active": true, "kinetic_energy": "F 100%", "motion": "bends PF₆ groups"}, {"frequency_cm-1": 322, "symmetry": "Ag", "relative_intensity": null, "raman_active": true, "kinetic_energy": "F 100%", "motion": "bends PF₆ groups"}, {"frequency_cm-1": 335, "symmetry": "Au", "relative_intensity": 5, "raman_active": false, "kinetic_energy": "F 93%", "motion": "bends PF₆ groups"}, {"frequency_cm-1": 446, "symmetry": "Ag", "relative_intensity": null, "raman_active": true, "kinetic_energy": "F 88%", "motion": "stretches P–F antisymmetrically"}, {"frequency_cm-1": 449, "symmetry": "Au", "relative_intensity": 21, "raman_active": false, "kinetic_energy": "F 93%", "motion": "bends PF₆ groups"}, {"frequency_cm-1": 455, "symmetry": "Au", "relative_intensity": 22, "raman_active": false, "kinetic_energy": "F 92%", "motion": "bends PF₆ groups"}, {"frequency_cm-1": 460, "symmetry": "Ag", "relative_intensity": null, "raman_active": true, "kinetic_energy": "F 94%", "motion": "bends PF₆ groups"}, {"frequency_cm-1": 466, "symmetry": "Ag", "relative_intensity": null, "raman_active": true, "kinetic_energy": "F 99%", "motion": "bends PF₆ groups"}, {"frequency_cm-1": 469, "symmetry": "Au", "relative_intensity": 12, "raman_active": false, "kinetic_energy": "F 93%", "motion": "bends PF₆ groups"}, {"frequency_cm-1": 472, "symmetry": "Au", "relative_intensity": 2, "raman_active": false, "kinetic_energy": "F 98%", "motion": "bends PF₆ groups"}, {"frequency_cm-1": 472, "symmetry": "Ag", "relative_intensity": null, "raman_active": true, "kinetic_energy": "F 98%", "motion": "bends PF₆ groups"}, {"frequency_cm-1": 479, "symmetry": "Ag", "relative_intensity": null, "raman_active": true, "kinetic_energy": "F 91%", "motion": "stretches P–F antisymmetrically"}, {"frequency_cm-1": 485, "symmetry": "Au", "relative_intensity": 44, "raman_active": false, "kinetic_energy": "F 82%, P 17%", "motion": "stretches P–F antisymmetrically"}, {"frequency_cm-1": 541, "symmetry": "Ag", "relative_intensity": null, "raman_active": true, "kinetic_energy": "F 85%", "motion": "bends PF₆ groups"}, {"frequency_cm-1": 544, "symmetry": "Au", "relative_intensity": 13, "raman_active": false, "kinetic_energy": "F 78%, P 21%", "motion": "bends PF₆ groups"}, {"frequency_cm-1": 546, "symmetry": "Au", "relative_intensity": 16, "raman_active": false, "kinetic_energy": "F 77%, P 22%", "motion": "bends PF₆ groups"}, {"frequency_cm-1": 548, "symmetry": "Ag", "relative_intensity": null, "raman_active": true, "kinetic_energy": "F 84%, P 16%", "motion": "bends PF₆ groups"}, {"frequency_cm-1": 552, "symmetry": "Au", "relative_intensity": 4, "raman_active": false, "kinetic_energy": "F 88%", "motion": "bends PF₆ groups"}, {"frequency_cm-1": 557, "symmetry": "Ag", "relative_intensity": null, "raman_active": true, "kinetic_energy": "F 84%, P 16%", "motion": "bends PF₆ groups"}, {"frequency_cm-1": 655, "symmetry": "Au", "relative_intensity": 65, "raman_active": false, "kinetic_energy": "F 83%, P 17%", "motion": "stretches P–F"}, {"frequency_cm-1": 705, "symmetry": "Ag", "relative_intensity": null, "raman_active": true, "kinetic_energy": "F 89%", "motion": "stretches P–F"}, {"frequency_cm-1": 840, "symmetry": "Au", "relative_intensity": 84, "raman_active": false, "kinetic_energy": "F 62%, P 38%", "motion": "stretches P–F antisymmetrically"}, {"frequency_cm-1": 845, "symmetry": "Ag", "relative_intensity": null, "raman_active": true, "kinetic_energy": "F 53%, P 47%", "motion": "stretches P–F antisymmetrically"}, {"frequency_cm-1": 858, "symmetry": "Au", "relative_intensity": 100, "raman_active": false, "kinetic_energy": "F 54%, P 46%", "motion": "stretches P–F antisymmetrically"}, {"frequency_cm-1": 873, "symmetry": "Ag", "relative_intensity": null, "raman_active": true, "kinetic_energy": "F 51%, P 49%", "motion": "stretches P–F antisymmetrically"}, {"frequency_cm-1": 887, "symmetry": "Au", "relative_intensity": 97, "raman_active": false, "kinetic_energy": "F 54%, P 46%", "motion": "stretches P–F antisymmetrically"}, {"frequency_cm-1": 938, "symmetry": "Ag", "relative_intensity": null, "raman_active": true, "kinetic_energy": "P 52%, F 48%", "motion": "stretches P–F antisymmetrically"}]}, "ground_state": {"method": "r²SCAN+U+rVV10", "program": "dft", "energy_above_hull_meV_per_atom": 0, "magnetic_order": "antiferromagnetic"}, "notes_on_the_results": {"notes": ["The second strongest line, at 887 cm⁻¹, is 97% as strong as the strongest, so a small error could make them change places.", "The Born charges, as means over directions and each element's atoms, are 2.41 for Mn, 4.05 for P and −0.88 for F. A line's dipole needn't follow from the mean Born charges, since their principal values run from −1.78 to −0.57 for F."]}, "run_times": {"this_property": ["r²SCAN+U+rVV10 finite-difference Γ-point phonons with their ground state (30 atoms, 36 k-points, spin-polarised): 10 min on 16 vCPUs (AMD EPYC).", "r²SCAN+U+rVV10 single point with Berry-phase polarisation, 46 runs (30 atoms, 45 k-points, spin-polarised): 14 to 43 s each on 16 vCPUs, summing to 22 min.", "HSE06 single point (30 atoms, 12 k-points, spin-polarised): 45 s on 16 vCPUs (Intel Xeon).", "HSE06 DFPT permittivity and Born charges with their ground state (30 atoms, 12 k-points, further k-points of its own for the field's response, spin-polarised): 4.8 min on 32 vCPUs (Intel Xeon).", "Together these used 11 vCPU-hours."]}}